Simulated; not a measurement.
{"formula": "Mg2SBr2", "space_group": "R-3m", "property": "band gap", "method": {"name": "HSE06, without phonons or spin–orbit coupling, but for the values that name the coupling", "program": "dft", "known_error": "In our tests on crystals other than halides to which it gave 4 to 6 eV, HSE06 missed 14 measured band gaps by 0.4 eV on average, nearly always too narrow, and 28 edges of absorption by as much, either way."}, "notes": ["Coordinates of k are in the reciprocal axes of the conventional cell."], "structure": {"cell": {"a": 3.749, "c": 27.881}, "sites": [["Mg", "6c", 0, 0, 0.3866], ["S", "3a", 0, 0, 0], ["Br", "6c", 0, 0, 0.2254]], "relaxed_in": "r²SCAN+rVV10", "starting_structure": "a calculated one from the Alexandria database"}, "values": {"band_gap_eV": 5.03, "gap_type": "indirect", "valence_top_at": "Γ", "conduction_bottom_at": "zone-boundary point k = (0.5, 0, 0.5)", "least_direct_gap_eV": 5.23, "least_direct_gap_at": "Γ", "band_gap_with_spin_orbit_eV": 4.95}, "ground_state": {"method": "r²SCAN+rVV10", "program": "dft", "energy_above_hull_meV_per_atom": 8, "band_gap_eV": 4.6, "magnetic_order": "none"}, "notes_on_the_results": {"notes": ["The gap with spin–orbit coupling is HSE06's, less the 0.08 eV that the coupling takes from the gap in r²SCAN on this structure.", "The remaining notes are on the crystal's structure and ground state.", "The crystal's relaxation began in space group C2/m with 5 atoms in the primitive cell, and ended within 0.03 Å of the higher symmetry of space group R-3m."]}, "run_times": {"this_property": ["HSE06 single point with band energies (5 atoms, 50 k-points, bands at 5 k-points): 8 s on 16 vCPUs (Intel Xeon).", "r²SCAN single point, 2 runs (5 atoms): 3 s (72 k-points) and 10 s (363 k-points) on 4 vCPUs (AMD EPYC).", "r²SCAN single point with band energies, 3 runs (5 atoms, 72 k-points): from 5 s (bands at 43 k-points) to 9 s (bands at 165 k-points) on 4 vCPUs (AMD EPYC), summing to 20 s.", "r²SCAN+SOC single point with band energies (5 atoms, 72 k-points, with a search for the band edges over many further k-points): 8 s on 16 vCPUs (AMD EPYC).", "Together these used 6.5 vCPU-minutes.", "Of these, the runs added for a study of the band edges with spin–orbit coupling (methods run: r²SCAN, r²SCAN+SOC) used 4.3 vCPU-minutes.", "A calculation may also rest on runs that weren't added for it."]}}